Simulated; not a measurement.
{"formula": "ScIn3S6", "space_group": "R3", "property": "dielectric response", "method": {"name": "r²SCAN perturbation theory, at 0 K", "program": "dft"}, "notes": ["The indices and the reflectance, at normal incidence, hold well below the gap and above the vibrations, and the polarisability is by Clausius and Mossotti's relation. A single permittivity is a mean over directions, and the single index and the reflectance follow from the mean electronic permittivity. The principal indices are listed lowest first, and the birefringence is their spread.", "Tensors have x along a and y in the plane of a and b, and a Born tensor is that of the atom at its site's listed position, with a row for each direction of the field. An element's sites are numbered in the structure's order.", "The listed frequencies are harmonic, at Γ and transverse, with each degenerate set given once. Stability away from Γ wasn't calculated.", "The static permittivity is for a cell that keeps its shape, so it leaves out any part from a piezoelectric strain.", "The remaining notes are on the crystal's structure and ground state.", "The gap in r²SCAN is typically 20 to 30% too narrow, by our tests."], "caution": "Some of these results are doubtful; see the notes after them.", "structure": {"cell": {"a": 6.57, "c": 17.694}, "sites": [["Sc", "3a", 0, 0, 0], ["In", "3a", 0, 0, 0.2049], ["In", "3a", 0, 0, 0.4971], ["In", "3a", 0, 0, 0.7025], ["S", "9b", 0.0022, 0.701, 0.0978], ["S", "9b", 0.0077, 0.3085, 0.5984]], "relaxed_in": "r²SCAN", "starting_structure": "a calculated one from the Alexandria database"}, "values": {"static_permittivity": 19.9, "electronic_permittivity": 7.75, "ionic_permittivity": 12.1, "refractive_index": 2.78, "principal_refractive_indices": [2.77, 2.791, 2.791], "birefringence": 0.021, "reflectance_below_the_gap": 0.222, "electronic_polarisability_Å3_per_formula_unit": 36.4, "static_permittivity_tensor": [[17.9, 0, 0], [0, 17.9, 0], [0, 0, 23.7]], "electronic_permittivity_tensor": [[7.79, 0, 0], [0, 7.79, 0], [0, 0, 7.67]], "born_charges_e": [{"site": "Sc", "mean": 4.26, "tensor": [[4.3, -0.16, 0], [0.16, 4.3, 0], [0, 0, 4.18]]}, {"site": "In1", "mean": 3.83, "tensor": [[3.77, 0.24, 0], [-0.24, 3.77, 0], [0, 0, 3.95]]}, {"site": "In2", "mean": 3.98, "tensor": [[3.95, 0.11, 0], [-0.11, 3.95, 0], [0, 0, 4.02]]}, {"site": "In3", "mean": 3.82, "tensor": [[3.89, -0.24, 0], [0.24, 3.89, 0], [0, 0, 3.68]]}, {"site": "S1", "mean": -2.64, "tensor": [[-2.53, 0.3, -0.69], [0.18, -2.74, -0.11], [-0.78, -0.22, -2.67]]}, {"site": "S2", "mean": -2.65, "tensor": [[-2.41, -0.19, -0.67], [-0.1, -2.94, -0.48], [-0.88, -0.72, -2.6]]}], "infrared_active_frequencies_cm-1": [72, 90, 94, 115, 145, 146, 162, 200, 201, 224, 229, 257, 262, 278, 289, 307, 337, 337], "permittivity_that_each_adds": [0.1, 0.01, 0.2, 0.48, 3.82, 0.58, 1.64, 0.17, 0.01, 0.38, 0.01, 3.34, 1.03, 0.09, 0.08, 0.08, 0.0, 0.09], "other_optical_frequencies_cm-1": [], "highest_polar_longitudinal_frequency_cm-1": 360}, "ground_state": {"method": "r²SCAN", "program": "dft", "energy_above_hull_meV_per_atom": 38, "magnetic_order": "none"}, "notes_on_the_results": {"notes": ["The k-mesh may be coarse for the vibrations. It wasn't refined further, since a small error in their forces would change the static permittivity by under 4%.", "Of the 12.1 that the ions add to the mean permittivity, 3.82 comes from the vibration at 145 cm⁻¹ (kinetic energy 65% S and 33% In), 3.34 from that at 257 cm⁻¹ (68% S and 25% Sc) and 1.64 from that at 162 cm⁻¹ (67% S and 26% In). The lowest vibration that adds 0.1 or more is at 72 cm⁻¹ (88% In), and adds 0.10. The polar vibrations' mean frequency, weighted by what each adds and taken over inverse squares, is 167 cm⁻¹.", "The lowest optical vibration's kinetic energy is 88% In, and the highest one's 91% S."], "on_the_method": {"known_error": "In our tests against measurements, in r²SCAN, electronic permittivities over 5, in transition metals' compounds, were typically 16% too high (12 crystals), and static ones under 20 in those compounds were 13% off (10, mostly measured at room temperature)."}}, "run_times": {"this_property": ["r²SCAN DFPT Γ-point phonons, permittivity and Born charges with their ground state (10 atoms, 4×4×4 k-mesh, further k-points of its own for the field's response): 3.1 min on 4 vCPUs (Intel Xeon Platinum 8488C)."]}}